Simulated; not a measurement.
{"material": "A free film of tetragonal (P4₂/nmc) HfO2 with (101) faces, 5 layers of cations thick, at its crystal's own lattice, with 1 × (HCl taken up) on each face of the cell", "series": ["A free film of tetragonal (P4₂/nmc) HfO2 with (101) faces, 5 layers of cations thick, at its crystal's own lattice, with both faces ended alike. What changes is the ending.", "A free film of HfO2 with faces that come from the fluorite cube's {111}, 5 layers of cations thick, at its crystal's own lattice, with 1 × (HCl taken up) on each face of the cell. What changes is the phase and its face.", "A free film of a compound in the phase tetragonal (P4₂/nmc) with (101) faces, 5 layers of cations thick, at its crystal's own lattice, with 1 × (HCl taken up) on each face of the cell. What changes is the compound.", "A free film of tetragonal (P4₂/nmc) HfO2 with (101) faces, 5 layers of cations thick, at its crystal's own lattice, with n × (HCl taken up) on each face of the cell. What changes is the number n."], "method": "Plane-wave PAW DFT in VASP 6.6.1, with static nuclei and a 600 eV cutoff, on a neutral periodic film of Hf20O40H2Cl2 with 14 Å of vacuum and a dipole correction. It was cut from the crystal's r²SCAN+rVV10 structure (indexed on a cell of 3.565, 3.565 and 5.157 Å at 90.0°, 90.0° and 90.0°), with a face of 7.131 × 7.212 Å at 60.4°. Energies are on a 1×2 k-mesh that is shifted off Γ. Levels are on a 2×2 one with Γ, which can miss a band's edge, and so are HSE06's energies, as differences from r²SCAN+rVV10's. One-shot HSE06 is HSE06's energy and levels on r²SCAN+rVV10's orbitals, without self-consistency. There is no vibrational energy, substrate or electrode. The learned potential PET-MAD, with an electrostatic term of ours, relaxed 423 arrangements of a face on 1 cut of the crystal, with the inside held, and then 48 whole films. It also relaxed 2 starts made from the forms that like films take at another thickness or strain, in a smaller cell or in a like compound. With steps from PET-MAD, r²SCAN+rVV10 relaxed 3 structures, and this is the lowest that keeps the phase. The others ended +0.22 and +0.24 eV from it. No larger cell was searched, and no other phase unless this film or a like one fell into it. Every atom was free, with no symmetry. The other functionals' values are single points on that structure and on its crystal's. By our own marks, a film keeps its phase if at most a twentieth of its middle layers' bonds break, as few are new, and as vectors they lie within 0.3 Å of the crystal's on average, and keep 40% of the differences between their lengths. A bond that moves by over 1.2 Å counts as broken.", "known_errors": ["We have no measured energy for this sort of ending.", "The crystals' ionisation energies in HSE06, one-shot or self-consistent, against 9 from photoemission on oxides and GaN: 7% off on average (our mark is 10%), and 3 are too large in size; the changes between them are 71% off (mark 50%), and 24 of 27 go the right way. This missed our marks.", "A search with twice the effort, from another seed, found a lower form, by over 0.02 J/m², in 3 of 34 films with an ending or moved ions that keep their phase. The largest gain was 0.09 J/m², or 8% of their mean surface energy.", "The records give the forms so found, but a film with no such start may have missed as much.", "With hydrogen on the faces, the levels depend on which of several nearly tied arrangements is lowest. In 33 of our first 94 watered films with several forms, those within 0.1 eV of each other differed by over 0.5 eV in the vacuum's step, and by up to 1.9 eV, or 30% of an ionisation energy.", "In PBEsol, Quantum ESPRESSO's energies for each area differ from VASP's by 1.1% on average, in 82 of our bare films.", "On average over the 348 of our bare HfO2 films that had both, one-shot HSE06 differs from self-consistent HSE06 by 0.3% in the energy for each area, +0.05 eV (+0.6%) in the ionisation energy and +0.13 eV (+2.5%) in the gap.", "Another code, our DFT code, with its own PAW files, puts the polar, antipolar and tetragonal crystals' r²SCAN+rVV10 energies over the monoclinic's within 2.1 meV per cation of VASP's, and within 3.5%."], "doubts": ["Some of these results are doubtful; see the notes after them."], "thickness_at_the_crystal's_density_nm": 1.47, "r²SCAN+rVV10_phase": "Of the 64 bonds that its middle has as cut, it has broken 0, and it has made 0 new. As vectors they lie 0.05 Å from the crystal's, and have 97% of the differences between their lengths. The coordination there is 6.8. So it keeps its phase.", "energies": {"about": "The film's energy over that of its crystal and the gases, for the area of its two faces, so it's their mean. The cell takes up 2 HCl, as free molecules at 0 K.", "surface_energy_J_per_m2": {"r²SCAN+rVV10": 0.77, "r²SCAN": 0.579, "PBEsol": 0.538, "LDA": 0.662, "one-shot HSE06": 0.495, "spread_as_percent_of_the_main_value": 36}, "the_compound's_usual_phase": "monoclinic (P2₁/c)", "the_film's_energy_over_that_phase's_crystal_and_the_gases_meV_per_cation": {"r²SCAN+rVV10": 342.7, "r²SCAN": 309.0, "PBEsol": 285.1, "LDA": 299.3, "one-shot HSE06": 293.5}, "its_own_crystal's_part_of_that_meV_per_cation": {"r²SCAN+rVV10": 127.8, "r²SCAN": 147.5, "PBEsol": 134.8, "LDA": 114.6, "one-shot HSE06": 155.5}, "coverage": "2.24 × (HCl taken up) per nm²", "energy_of_the_change_from_the_bare_film_eV": {"for": "each (HCl taken up)", "r²SCAN+rVV10": -2.195, "r²SCAN": -2.056, "PBEsol": -1.962, "LDA": -2.275, "one-shot HSE06": -1.976, "methods_agree_on_the_sign": "yes"}}, "r²SCAN+rVV10_stress": {"about": "The film's stress beyond its crystal's, as the mean of its two faces. It's positive where a face would shrink, and x is along the cell's first axis.", "surface_stress_N_per_m": {"xx": 2.32, "yy": 3.83, "xy": 1.02}}, "levels_eV": {"the_top's_vacuum_over_the_bottom's": {"r²SCAN+rVV10": 0.0, "r²SCAN": 0.0, "PBEsol": 0.0, "LDA": 0.0}, "about_the_edges": "Against the vacuum beside each face. The film's own edges are its last filled and first empty levels, wherever in the film they lie. The crystal's edges are those of the bulk, placed by the mean potential at the middle layers' cations, so they leave out surface states and confinement.", "the_film's_own_edges": {"r²SCAN+rVV10": {"top": {"ionisation_energy": 7.67, "electron_affinity": 2.9}, "bottom": {"ionisation_energy": 7.67, "electron_affinity": 2.9}, "gap": 4.78}, "one-shot HSE06": {"top": {"ionisation_energy": 8.37, "electron_affinity": 2.41}, "bottom": {"ionisation_energy": 8.37, "electron_affinity": 2.41}, "gap": 5.96}}, "the_crystal's_edges": {"r²SCAN+rVV10": {"top": {"ionisation_energy": 8.14, "electron_affinity": 2.96}, "bottom": {"ionisation_energy": 8.13, "electron_affinity": 2.96}, "gap": 5.18}, "one-shot HSE06": {"top": {"ionisation_energy": 8.84, "electron_affinity": 2.5}, "bottom": {"ionisation_energy": 8.84, "electron_affinity": 2.49}, "gap": 6.35}}, "change_in_the_crystal's_ionisation_energy_from_the_bare_film_as_the_faces'_mean": {"r²SCAN+rVV10": 0.45, "one-shot HSE06": 0.46, "methods_agree_on_the_sign": "yes"}}, "r²SCAN+rVV10_structure": {"about": "Coordinations are Hoppe's effective ones, with their weighted bond lengths. An anion's charge is Bader's, with its hydrogens'. A face's anions are those down to 1.2 Å under its outer layer of cations.", "space_group_within_0.05_A": "P-1", "its_cut_leaves_two_like_faces": true, "the_crystal": {"coordination": 6.8, "bond_A": 2.143, "bader_charge_e": 2.68, "anions": ["8 O on 4 cations at 2.21 Å, -1.34 e"]}, "layers_of_cations_from_the_top": {"coordination": [5.9, 6.8, 6.8, 6.8, 5.9], "bond_A": [2.14, 2.143, 2.146, 2.143, 2.14], "bader_charge_e": [2.65, 2.68, 2.68, 2.68, 2.65]}, "spacings_between_them_A": [2.924, 2.935, 2.935, 2.924], "their_changes_from_the_crystal's_percent": [-0.3, 0.1, 0.1, -0.3], "each_face's_anions_and_any_foreign_ones_inside": {"top": ["1 Cl on 1 cation at 2.43 Å, -0.67 e", "6 O on 3 cations at 2.14 Å, -1.33 e", "1 O on 4 cations at 2.17 Å, -1.32 e", "1 OH on 2 cations at 2.22 Å, -0.71 e"], "bottom": ["1 Cl on 1 cation at 2.43 Å, -0.67 e", "6 O on 3 cations at 2.14 Å, -1.33 e", "1 O on 4 cations at 2.17 Å, -1.32 e", "1 OH on 2 cations at 2.22 Å, -0.71 e"]}, "cell_A": [[7.131, 0.0, 0.0], [3.565, 6.269, 0.0], [0.0, 0.0, 30.9]], "fractional_positions": {"Cl": "0.2681 0.4193 0.7733; 0.1578 0.2286 0.2267", "H": "0.9235 0.6150 0.7537; 0.5021 0.0337 0.2463", "O": "0.8522 0.6505 0.7258; 0.4527 0.6175 0.7111; 0.9651 0.0739 0.7097; 0.4606 0.0636 0.7075; 0.0984 0.3178 0.6698; 0.6096 0.2717 0.6698; 0.1120 0.7121 0.6651; 0.6592 0.7285 0.6578; 0.2617 0.9485 0.6261; 0.7834 0.9538 0.6204; 0.8037 0.3823 0.6160; 0.3073 0.3943 0.6114; 0.4430 0.6183 0.5757; 0.9435 0.6078 0.5756; 0.4675 0.0499 0.5676; 0.9844 0.0479 0.5663; 0.1142 0.2763 0.5287; 0.6101 0.2758 0.5278; 0.1438 0.7106 0.5195; 0.6454 0.7110 0.5185; 0.7804 0.9375 0.4815; 0.2820 0.9378 0.4806; 0.8155 0.3727 0.4722; 0.3113 0.3721 0.4713; 0.4410 0.6006 0.4337; 0.9582 0.5986 0.4324; 0.4824 0.0406 0.4244; 0.9828 0.0301 0.4243; 0.1185 0.2541 0.3886; 0.6221 0.2661 0.3840; 0.6422 0.6946 0.3797; 0.1639 0.7000 0.3739; 0.7665 0.9199 0.3423; 0.3138 0.9365 0.3349; 0.8163 0.3768 0.3302; 0.3273 0.3308 0.3302; 0.9651 0.5849 0.2924; 0.4607 0.5746 0.2904; 0.9731 0.0310 0.2890; 0.5735 0.9981 0.2742", "Hf": "0.3077 0.4135 0.6952; 0.2833 0.9240 0.6909; 0.7815 0.9304 0.6865; 0.7785 0.4328 0.6857; 0.1240 0.7461 0.5973; 0.1259 0.2511 0.5963; 0.6218 0.2525 0.5935; 0.6268 0.7502 0.5928; 0.9665 0.0711 0.5006; 0.9667 0.5713 0.5001; 0.4592 0.0771 0.4999; 0.4593 0.5774 0.4995; 0.7990 0.8983 0.4072; 0.8041 0.3960 0.4065; 0.2999 0.3974 0.4037; 0.3019 0.9024 0.4027; 0.6473 0.2158 0.3143; 0.6443 0.7181 0.3135; 0.1424 0.7244 0.3091; 0.1182 0.2350 0.3048"}}, "notes_on_the_results": {"doubts": ["The bare film that its change counts from is only metastable, 0.09 J/m² over one that has left the phase, in r²SCAN+rVV10."]}, "run_times": ["a crystal's r²SCAN+rVV10 relaxation in VASP, with steps from PET-MAD (12 atoms): 264 s on 8 vCPUs (AMD EPYC).", "a search of the faces with the learned potential PET-MAD, 5 runs (60 to 64 atoms): 212 to 386 s each on 16 vCPUs (AMD EPYC, Intel Xeon).", "a film's r²SCAN+rVV10 relaxation in VASP, with steps from PET-MAD, 6 runs (60 to 64 atoms): 738 to 1,629 s each on 16 vCPUs (AMD EPYC, Intel Xeon).", "relaxations with the learned potential PET-MAD, 3 runs (60 to 64 atoms): 49 to 65 s each on 8 vCPUs (AMD EPYC, Intel Xeon).", "a film's single points in VASP, in r²SCAN+rVV10, r²SCAN, PBEsol and the LDA, with Bader's charges by critic2, 2 runs (60 to 64 atoms): 1,176 to 1,217 s each on 16 vCPUs (AMD EPYC).", "a film's one-shot HSE06 single point in VASP, after one in r²SCAN+rVV10, 2 runs (60 to 64 atoms): 1,180 to 1,678 s each on 16 vCPUs (AMD EPYC).", "a crystal's single points in VASP, in r²SCAN+rVV10, r²SCAN, PBEsol and the LDA, with Bader's charges by critic2, 2 runs (12 atoms): 244 to 288 s each on 8 vCPUs (AMD EPYC).", "a crystal's one-shot HSE06 single point in VASP, after one in r²SCAN+rVV10, 3 runs (12 atoms): 135 to 234 s each on 8 vCPUs (AMD EPYC).", "a crystal's r²SCAN+rVV10 relaxation in VASP, with steps from PET-MAD (12 atoms): 473 s on 16 vCPUs (AMD EPYC).", "a crystal's single points in VASP, in r²SCAN+rVV10, r²SCAN, PBEsol and the LDA, with Bader's charges by critic2 (12 atoms): 176 s on 16 vCPUs (AMD EPYC).", "a molecule's r²SCAN+rVV10 relaxation in VASP, and its single points in the other functionals (2 atoms): 239 s on 16 vCPUs (AMD EPYC)."]}